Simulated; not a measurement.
{"film": "amorphous In₂O₃", "defect": "one added H", "series": "Added H atoms in amorphous In₂O₃, from site to site", "method": "Plane-wave PAW DFT in our DFT code, at the one k-point (¼, ¼, ¼) and at the film's own fixed lattice. r²SCAN found the structures, with the middle of a smooth cutoff at 330 eV in the searches and then at 540 eV. HSE06, DD-PBE0 and HISS are single points at those structures, at 510 eV. DD-PBE0 has 1/ε∞ = 0.243 of exact exchange, by the film's calculated ε∞, and HISS is a double range-separated hybrid. An even number of electrons was relaxed without spin, and then tested for a lower magnetic state in r²SCAN, but in the hybrids only at saddles with a narrow gap. \"HSE06, relaxed\" is no single point, but has each structure converged again in HSE06. At each charge DFT relaxed starting structures about the site, and for a full shell that stayed there a learned potential proposed more. The lowest form at the site was taken, which needn't be the lowest in the cell. Where hops were searched, it then settled, step by step, into any lower minimum that it reaches with its electrons kept, either over less than 0.2 eV or, if that minimum is no hop away, by a way no higher than its lowest hop. Values are for the settled form unless they say otherwise. H was searched throughout one sphere, of radius 3.5 Å about an O, so its forms lie at different places. At +1 it's a hydroxyl. At −1 it was searched as H⁻ on metal, and separately as a hydroxyl beside two electrons that metals trap within 4.2 Å of the H, and a level takes the lower of those in each method unless it says otherwise. That second search mostly began by drawing two metals together as the O between them made way. It had no learned potential, hops or settling, so how fast its form arises is unknown, and charge 0 wasn't started from it. A formation energy has the Fermi level at the conduction edge, counts O from ½O₂ and H from ½H₂ at rest, and has Kumagai and Oba's correction for a charge's images. A level (q/q′) is the Fermi level at which those charges tie. Levels are counted from the same method's conduction edge in the perfect cell, with its atoms at rest, so a negative one is in the gap and a positive one in the band. That edge is at Γ, from a 2×2×2 mesh. Electrons that spread over more than a quarter of the atoms are the band's, and give no value. Atoms' shares and charges, lengths and harmonic wavenumbers are r²SCAN's. A free energy adds the ideal gas and three modes for each atom that comes or goes, and no other change in the film's vibrations or edges. To see whether the glass itself had relaxed, each full shell's form was undone, with any missing O put back in the best of up to 25 holes. A form one hop away wasn't, and may include such a gain. It's the end of one of the lowest few hops, and others may end lower. In, Ga and Zn count as bonded to O within 2.65, 2.35 and 2.5 Å, and to H within 2.45, 2.2 and 2.25. A bond to O is broken or made if it passes that by 0.15 Å on both sides. Coordinates are in Å from the O, the vacant site, the H or the middle of two H.", "film's_making": "The film is modelled by 7 cubic, periodic and stoichiometric cells of 180 atoms, with no surface and no hydrogen of their own. A learned potential cooled each from a melt, at 30 K/ps from 1,900 to 700 K, at no pressure. Most compositions were cooled more slowly, but those like this one then tend to crystallise. 5 more of this film's cells were dropped for beginning to crystallise. r²SCAN relaxed the cells to zero pressure, though a cube keeps a shear stress of about 1 GPa, and aged them: it put a vacancy (neutral, and +2) or a proton at each O, or a hydride beside each metal atom, relaxed, undid that and relaxed again, and kept any form that was over 0.04 eV lower with no O–O or metal–metal bond. A wider search can still find lower ones. A sputtered or ALD film isn't made so, and its structure may differ.", "known_errors": "At 34 sites r²SCAN's search was repeated with twice the effort and another seed. Of their 60 forms, 49 kept their energy within 0.05 eV. Seven came out lower, by up to 0.4 eV (about 30% of r²SCAN's gap), and four higher, by up to 0.75. Forms in five compositions were relaxed again in cells eight times as large, in r²SCAN at the lower cutoff and with no new search. Some bare vacancies then gave their electrons to the band, and fell by 0.4 to 1.5 eV (30% of r²SCAN's gap or more), so the small cell can hold forms that a film wouldn't. They were all three neutral ones whose filled level lay within 0.3 eV of the conduction edge, three of 13 from there to 0.7, and seven of nine at +1 within 0.6, but none of 13 deeper forms. With electrons kept at the defect, 39 levels moved by 0.05 eV (root mean square; 4% of that gap), and 81 formation energies by 0.06, but 20 others, in which more than five atoms move over 0.5 Å, by 0.18 (15%). At the same structures, 16 r²SCAN levels differed in VASP by 0.04 eV, and 40 formation energies by 0.07 (root mean squares; 3 and 5% of the gap). From each method's conduction edge, 29 levels lay on average 0.57 eV higher in r²SCAN than in the RPA with G₀W₀'s edge, and 0.40 higher in HSE06 (19 and 14% of G₀W₀'s gap). DD-PBE0's and HISS's differed from the RPA's by 2 and 5% of it (root mean squares), though their gaps are 17% wider. Those tests were made before the hydroxyl was searched at −1. With about twice the starts its energy stayed within 0.05 eV at 17 of 24 sites, fell at six, by up to 0.3 eV (about 25% of r²SCAN's gap), and rose at one, by 0.4. A site then also starts from the whole cell's other minima, which lowered about one in eight, by a median of 0.3 eV and up to 1.2. Others may be missed by as much. In cells eight times as large, 20 forms with two electrons trapped beside one H were relaxed again too. Five of the nine whose filled level lay over r²SCAN's conduction edge or within 0.3 eV of it gave them to the band, but none of 11 deeper ones. With their electrons kept, their levels moved by 0.05 eV (root mean square; 3% of r²SCAN's gap). With the hydroxyl, 13 r²SCAN levels differed in VASP by 0.02 eV (2% of the gap), and 11 lay on average 0.57 eV over the RPA's, HSE06's 0.36 over, DD-PBE0's 0.04 under and HISS's 0.06 over (19, 12, 1 and 2% of G₀W₀'s gap). The correction for images puts its whole charge at the H, which by a model of two point charges lowers its level by about 0.02 eV.", "lab_check": "We found no measured thermodynamic level or formation energy of this defect in an amorphous film, so those and their trends with composition are unchecked. r²SCAN and HSE06 make H a shallow donor in crystalline ZnO, In₂O₃ and β-Ga₂O₃, as H or muonium is observed to be, while DD-PBE0 and HISS put its (+1/−1) level 0.3 eV under β-Ga₂O₃'s conduction edge. In dense amorphous InGaZnO₄ each method makes the lowest H⁺ stabler than the lowest H⁻ up to the conduction edge, in all eight cells, and in HSE06 no neutral atom was stable at any of 58 sites, as measured carriers and muons imply. A hydroxyl beside two trapped electrons, which was searched after that check, is stabler than the cell's lowest H⁺ at the edge in one of them in DD-PBE0 and HISS, and in none in r²SCAN or HSE06. With no bar set, H⁻'s filled level there (at the 50 or so sites where it stood out from the valence band) was on average 27% shallower in HSE06 than a measured state that grows with H but may be OH's, and 3 to 6% deeper in HISS and DD-PBE0. Five of hydrogen's harmonic wavenumbers in crystalline ZnO and In₂O₃ were 5.3% from measured ones in r²SCAN (root mean square, with the stretches' anharmonicity taken out), which just misses our bar of 5%. HSE06's gap of amorphous InGaZnO₄ is 21% under measured ones, and DD-PBE0's and HISS's are 8 to 9% over.", "cell": {"atoms": "In72 O108", "side_Å": 13.44, "film's_density_g/cm³": 6.77}, "site": "cell 4, site 148, an O that was chosen at random, apart from its cell's others", "cell's_gap_eV": {"r²SCAN": 0.99, "HSE06": 1.93, "DD-PBE0": 2.55, "HISS": 2.83, "HSE06, relaxed": 2.04}, "calculated_static_permittivity_in_the_correction": 15.9, "charges": [{"charge": "+1", "starting_structures": "55, of which 11 went to another place or bonding", "hydrogen_is": "a hydroxyl", "hydrogen": [{"nearest_O_Å": 0.97, "next_O_Å": 2.4, "between_those_O_Å": 2.97, "nearest_O's_metals": "In at 2.18 Å (6 O), In at 2.18 Å (5 O), In at 2.57 Å (6 O)", "Bader_charge_e": 0.58}], "from_the_chosen_site_Å": 2.9, "film's_change": {"furthest_move": "O by 0.26 Å", "bonds_made": "1 In–O"}, "atoms_within_3.5_Å_xyz": "H 0.00 0.00 0.00; O -0.39 0.73 0.51; O 1.13 -1.72 1.23; O 2.46 0.43 -0.54; In -1.89 -0.22 1.79; In -0.73 2.34 -0.92; In 1.94 1.71 0.99; In 2.24 -1.63 -0.46; O 0.98 -1.71 -2.04; O -0.28 1.17 -2.61; O -2.49 -0.96 -2.11; O 1.10 3.23 -0.28; O -0.65 0.17 3.42", "H's_wavenumbers_cm⁻¹": [3694, 896, 579], "formation_energy_eV": {"r²SCAN": -1.2, "HSE06": -1.11, "DD-PBE0": -0.84, "HISS": -0.81, "HSE06, relaxed": -1.09}, "of_which_the_images'_correction_in_r²SCAN_eV": 0.09, "to_add_for_a_free_energy_eV": {"for its H, against 0.05 bar of H₂": {"250 °C": 0.56}}}, {"charge": "0", "searched_without": "any start from the hydroxyl beside trapped electrons, which with one electron may be a form too, and the lowest", "starting_structures": "2, of which 2 gave electrons to the conduction band", "no_form": "r²SCAN found none here, and the hybrids weren't tried."}, {"charge": "−1", "searched_as": "H⁻ on metal", "starting_structures": "42, of which 13 went to another place or bonding and 22 gave electrons to the conduction band", "hydrogen_is": "H on metal", "hydrogen": [{"nearest_O_Å": 2.361, "its_metals": "In at 1.84 Å (6 O), In at 2.02 Å (6 O), In at 2.18 Å (5 O)", "Bader_charge_e": -0.47}], "from_the_chosen_site_Å": 3.5, "film's_change": {"furthest_move": "O by 0.90 Å", "move_over_0.5_Å": "2 O", "bonds_broken": "1 In–O", "bonds_made": "2 In–O"}, "atoms_within_3.5_Å_xyz": "H 0.00 0.00 0.00; In 0.26 1.61 -0.84; In -0.73 0.32 1.85; In -0.12 -2.17 -0.12; O -1.90 -1.20 0.72; O 0.81 -1.53 1.62; O 1.52 0.04 -2.11; O 2.16 1.39 0.46; O -0.67 2.32 1.15; O -1.70 1.29 -1.66; O -1.01 -1.78 -1.97; In -2.65 -0.55 -1.31; In 2.51 -0.02 2.24; O 1.03 1.17 3.01; In 3.26 0.14 -0.96", "H's_wavenumbers_cm⁻¹": [1608, 934, 760], "highest_filled_Kohn–Sham_level_with_over_8%_on_H,_where_near_or_over_the_valence_edge_eV": {"r²SCAN": -0.73, "HSE06": -1.48, "DD-PBE0": -2.1, "HISS": -2.28, "HSE06, relaxed": -1.55}, "formation_energy_eV": {"r²SCAN": 1.79, "HSE06": 1.69, "DD-PBE0": 1.41, "HISS": 1.33, "HSE06, relaxed": 1.65}, "of_which_the_images'_correction_in_r²SCAN_eV": 0.08, "to_add_for_a_free_energy_eV": {"for its H, against 0.05 bar of H₂": {"100 °C": 0.32}}}, {"charge": "−1", "searched_as": "a hydroxyl beside two trapped electrons", "starting_structures": "92, of which 67 gave electrons to the conduction band, 3 went to another place or bonding and 5 trapped their charge elsewhere in the film", "hydrogen_is": "a hydroxyl", "hydrogen": [{"nearest_O_Å": 0.99, "next_O_Å": 1.82, "between_those_O_Å": 2.78, "nearest_O's_metals": "In at 2.20 Å (5 O), In at 2.24 Å (6 O), In at 2.35 Å (6 O)", "Bader_charge_e": 0.62}], "trapped_electrons": {"of_the_highest_filled_level": "In with 4 O has 17% (and gains 0.58 e), In with 3 O has 16% (and gains 0.54 e)", "closest_of_those_metals": "In–In at 2.73 Å, against 4.27 in the perfect film"}, "from_the_chosen_site_Å": 1.94, "film's_change": {"furthest_move": "In by 2.30 Å", "move_over_0.5_Å": "2 In and 4 O", "bonds_broken": "6 In–O", "bonds_made": "4 In–O"}, "atoms_within_3.5_Å_xyz": "H 0.00 0.00 0.00; O -0.54 -0.74 0.38; O 1.29 1.27 -0.21; O 1.19 -1.58 -1.73; In 0.86 -2.49 0.23; In -2.24 0.53 1.40; O -2.20 1.57 -0.38; In -2.02 -1.74 -0.90; O -0.67 1.63 2.25; In 2.68 0.05 -1.09; In 1.16 2.25 1.59; O 2.71 -1.51 0.37; O -1.56 -0.75 -2.73", "H's_wavenumbers_cm⁻¹": [3255, 1088, 916], "trapped_electrons'_Kohn–Sham_level_eV": {"r²SCAN": -0.37, "HSE06": -0.95, "DD-PBE0": -1.55, "HISS": -1.54, "HSE06, relaxed": -0.99}, "formation_energy_eV": {"r²SCAN": 1.01, "HSE06": 0.56, "DD-PBE0": 0.29, "HISS": -0.07, "HSE06, relaxed": 0.52}, "of_which_the_images'_correction_in_r²SCAN_eV": 0.05, "relaxed_at_+1,_in_r²SCAN_at_the_lower_cutoff": {"over_the_form_given_at_+1_eV": 1.39, "film's_furthest_atom_from_its_first_place_Å": 2.17}}], "level_(+1/−1)_from_the_conduction_edge_eV": {"r²SCAN": 1.11, "HSE06": 0.84, "DD-PBE0": 0.56, "HISS": 0.37, "HSE06, relaxed": 0.8}, "that_level_with_each_form_at_−1_eV": {"searched as H⁻ on metal": {"r²SCAN": 1.49, "HSE06": 1.4, "DD-PBE0": 1.12, "HISS": 1.07, "HSE06, relaxed": 1.37}, "searched as a hydroxyl beside two trapped electrons": {"r²SCAN": 1.11, "HSE06": 0.84, "DD-PBE0": 0.56, "HISS": 0.37, "HSE06, relaxed": 0.8}}, "stable_charge_at_the_conduction_edge,_before_any_hop": {"r²SCAN": "+1", "HSE06": "+1", "DD-PBE0": "+1", "HISS": "+1", "HSE06, relaxed": "+1"}, "those_methods_agree_on_it": true, "notes": ["In the first form at −1, the film doesn't go back once the defect is undone, but in r²SCAN stays 0.10 eV over where it began.", "In the second form at −1, the film doesn't go back once the defect is undone, but in r²SCAN stays 0.45 eV over where it began."], "note_on_the_runs": "A run of rough relaxations has up to four, with the time of all and the steps of the longest.", "run_times": ["rough r²SCAN relaxations of a search, in our DFT code, 29 runs (180 to 181 atoms): 63 to 855 s each on 8 vCPUs (AMD EPYC, Intel Xeon).", "relaxations with a learned potential, and not DFT, 2 runs (181 atoms): 6 to 9 s each on one shared H100.", "r²SCAN relaxation and single point, in our DFT code, 5 runs (180 to 181 atoms): 219 to 397 s each on 8 vCPUs (AMD EPYC, Intel Xeon).", "single points in HSE06, DD-PBE0, HISS, with the search for lower states, in our DFT code, 3 runs (180 to 181 atoms): 40 to 62 s each on one H200.", "HSE06 relaxation and single point, in our DFT code, 3 runs (180 to 181 atoms): 22 to 30 s each on one H200.", "r²SCAN force constants by finite differences, in our DFT code, 3 runs (181 atoms): 321 to 853 s each on 8 vCPUs (AMD EPYC, Intel Xeon).", "the molecule H₂ in each method, in our DFT code (2 atoms): 69 s on one H200.", "rough r²SCAN relaxations of a search, in our DFT code, 26 runs (180 to 181 atoms): 213 to 3,062 s each on 4 vCPUs (AMD EPYC, Intel Xeon).", "single points in HSE06, DD-PBE0, HISS, with the search for lower states, in our DFT code (181 atoms): 804 s on 16 vCPUs (AMD EPYC).", "HSE06 relaxation and single point, in our DFT code (181 atoms): 1,057 s on 16 vCPUs (Intel Xeon).", "rough r²SCAN relaxations of a search, in our DFT code (180 atoms): 16 s on one H200.", "r²SCAN relaxation and single point, in our DFT code (180 atoms): 17 s on one H200.", "single points in r²SCAN, HSE06, DD-PBE0, HISS, with the search for lower states, in our DFT code (180 atoms): 139 s on one H200.", "single points in HSE06, with the search for lower states, in our DFT code (180 atoms): 42 s on one H200."]}